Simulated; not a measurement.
{"formula": "ScNi4Ga2", "space_group": "Fmmm", "property": "plasma frequency and Fermi velocity", "method": {"name": "r²SCAN", "program": "The DFT code and BoltzTraP2 26.3.1", "known_error": "In our tests on 28 metals, its plasma frequencies missed the measured ones by 13% in the median and were mostly too high, most of all in the magnets Fe and FeSn, at 1.7 and 2.6 times the measured."}, "notes": ["BoltzTraP2 interpolated the bands from 2744 irreducible k-points. The sums over the Fermi surface are at 300 K, without spin–orbit coupling. The plasma frequency is Drude's, unscreened. All electrons are taken to have one mean free path λ, which isn't calculated. Correlations that make electrons heavier are left out."], "values": {"plasma_frequency_eV": 4.17, "rms_fermi_velocity_1e5_m_per_s": 3.43, "resistivity_times_mean_free_path_1e-16_ohm_m2": 10.5, "lowest_plasma_frequency_eV": 3.61, "highest_plasma_frequency_eV": 4.72, "resistivity_times_mean_free_path_along_best_axis_1e-16_ohm_m2": 9.0, "resistivity_times_mean_free_path_along_worst_axis_1e-16_ohm_m2": 13.1}, "structure": {"cell": {"a": 4.874, "b": 8.215, "c": 9.035}, "sites": [["Sc", "4a", 0, 0, 0], ["Ni", "8f", 0.25, 0.25, 0.25], ["Ni", "8h", 0, 0.3025, 0], ["Ga", "8i", 0, 0, 0.3154]], "relaxed_in": "r²SCAN", "starting_structure": "a calculated one from the Alexandria database"}, "ground_state": {"method": "r²SCAN", "program": "dft", "energy_above_hull_meV_per_atom": 95, "magnetic_order": "none"}, "notes_on_the_results": {"notes": ["The plasma frequency is 4.72 eV along b, 4.10 along c and 3.61 along a, with a root mean square of 4.17. On their own k-mesh, these sums have 0.73 states per eV and atom at the Fermi level.", "The resistivity times λ is 9.00 × 10⁻¹⁶ Ω m² along b, 10.3 along c and 13.1 along a, with a harmonic mean of 10.5."]}, "run_times": {"this_property": ["r²SCAN single point with band energies (7 atoms, 8×8×8 k-mesh, bands at 160 k-points): 26 s on 4 vCPUs (Intel Xeon).", "r²SCAN single point with band energies, 7 runs (7 atoms, 8×8×8 k-mesh): from 10 s (bands at 320 k-points) to 36 s (bands at 1,372 k-points) on 16 vCPUs (Intel Xeon), summing to 2.2 min.", "BoltzTraP2, band interpolation and Boltzmann transport, 4 runs (7 atoms, 5 bands): from 3 s (160 irreducible k-points) to 47 s (2,744 irreducible k-points) on 4 vCPUs (AMD EPYC), summing to 60 s.", "Together these used 41 vCPU-minutes."]}}